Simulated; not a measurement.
{"formula": "Sr3W2O9", "space_group": "C2/c", "property": "spin–orbit splittings at the band edges", "method": {"name": "r²SCAN with spin–orbit coupling", "program": "dft", "known_error": "In our tests on 11 semiconductors with no atom heavier than tellurium, r²SCAN's split-off energies were typically 5% under the measured ones (in Carrier and Wei, arXiv:cond-mat/0403409), while its gaps are usually too narrow, and its spin splittings have had only one test against measurement (Sakano et al., arXiv:1205.3005)."}, "notes": ["The bands, and so the gap, were made self-consistent with spin–orbit coupling, with no atom moved.", "The crystal has an inversion, which with time reversal keeps every level twofold, so no band's spins are split.", "Coordinates of k are in the reciprocal axes of the conventional cell.", "The remaining notes are on the crystal's structure and ground state.", "The measured crystal that matches it was made under high pressure, and may be only metastable at normal pressure.", "In a wide-gap oxide of Ti, V, Nb, Ta, Mo or W, the gap in r²SCAN is typically 0 to 15% below the measured edge of absorption, by our tests."], "values": {"r²SCAN_gap_without_the_coupling_eV": 3.32, "r²SCAN_gap_with_the_coupling_eV": 3.24, "valence_top_at": "near k = (0, 0.19, 0)", "conduction_bottom_at": "Γ", "valence_spin_splitting_meV": 0, "valence_spin_splitting_coefficient_α_eV_Å": 0, "conduction_spin_splitting_meV": 0, "conduction_spin_splitting_coefficient_α_eV_Å": 0}, "structure": {"cell": {"a": 9.666, "b": 5.586, "c": 13.779, "beta": 103.15}, "sites": [["Sr", "4e", 0, 0.2403, 0.25], ["Sr", "8f", 0.1035, 0.2518, 0.5629], ["W", "8f", 0.1988, 0.2594, 0.844], ["O", "4e", 0, 0.7462, 0.25], ["O", "8f", 0.1163, 0.2059, 0.0906], ["O", "8f", 0.1203, 0.4832, 0.9125], ["O", "8f", 0.1579, 0.0071, 0.406], ["O", "8f", 0.2443, 0.4284, 0.2616]], "relaxed_in": "r²SCAN", "starting_structure": "a measured one from the Crystallography Open Database"}, "ground_state": {"method": "r²SCAN", "program": "dft", "energy_above_hull_meV_per_atom": 17, "magnetic_order": "none"}, "notes_on_the_results": {"notes": ["Without the coupling, neither edge is a threefold level that lies clear of the other bands, so no split-off energy is given."]}, "run_times": {"this_property": ["r²SCAN+SOC single point with band energies (28 atoms, 30 k-points, with a search for the band edges): 25 min on 16 vCPUs (AMD EPYC)."]}}